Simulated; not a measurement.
{"material": "amorphous Zr₀.₇La₀.₃O₁.₁₃N₀.₄₈ on 4H-SiC", "family": "amorphous insulators on GaN and silicon carbide", "design": {"channel": "4H-SiC", "host": "Zr", "guest": "La", "share": 0.3, "nitrogen": 0.3}, "what": "one cell of amorphous Zr₀.₇La₀.₃O₁.₁₃N₀.₄₈", "formula": "La11Zr26N17O43", "method": "Quenched from the melt with the learned potential PET-MAD, which also gave the vibrations, and relaxed with its cell in r²SCAN (our DFT code). The gap with vibrations is from one snapshot, so its difference from the gap at rest is noisy. A gap is at Γ. It passes over one filled level for every 20 anions, and up to as many empty ones that are spread over fewer than ten atoms. The optical permittivity is from r²SCAN in VASP.", "check_against_measurements": {"summary": "Barriers for holes were compared with 18 photoemission values from three groups, mostly of simple oxides on GaN. A change of insulator within one group's values was 0.63 eV off, against 1.03 eV for predicting no change, but among the metal oxides alone it was hardly better than predicting no change. Barriers for electrons failed the same check (1.6 eV off, no better than no change), and oxynitrides, the interface's own dipole and the other properties are unchecked.", "properties": {"barrier for holes": {"bar": "missed, with an error in a change of 0.63 eV, where 0.5 was allowed and predicting no change gives 1.03", "least_change_taken_as_resolved": "0.65 eV"}}, "failed": {"barrier for electrons": "an error in a change of 1.63 eV, against a bar of 0.50 and 1.60 for predicting no change"}}, "known_limit": "Against 12 measured cases on GaN and SiC, ten of this method's conduction edges were within about 0.8 eV, as often high as low. MgO's was about 3 eV too low, and that of an oxide of Al and Ti 1.5 eV too high. So a change in the barrier for electrons between insulators was no better than predicting none.", "caveats": ["By our own rule, a cell is partly crystallised if its cations' strongest Bragg peak is over half a perfect crystal's. Glassy ones have 0.15 to 0.4 of it, and some lie between.", "The hybrid's gaps of these glasses can miss those of real films by about 2 eV either way. Silica's is 9.9 eV against a measured 8.9 (Afanas'ev and Stesmans, 2000), and MgO's barriers on GaN are 2.3 eV for holes and 0.1 for electrons, against a measured 1.2 and 2.8 (Supardan and colleagues, 2019)."], "quench_ps": 13.8, "partly_crystallised": false, "density_g_cm3": 5.233, "optical_permittivity_zz": 4.791, "gap_ev": {"r2scan": 2.823, "hse06": 3.612, "dielectric_dependent_pbe0": 4.036, "dielectric_dependent_pbe0_with_vibrations": 3.773}, "cations": {"La": {"anions_around": 6.636, "median_bond_angstrom": 2.506}, "Zr": {"anions_around": 5.731, "median_bond_angstrom": 2.137}}, "largest_force_left_ev_angstrom": 0.043, "structure_from_learned_potential": {"lattice_angstrom": [[11.515, 0.0, 0.0], [0.0, 11.515, 0.0], [0.0, 0.0, 11.515]], "sites_fractional": [["Zr", 0.6598, 0.5988, 0.7078], ["O", 0.8419, 0.5958, 0.6818], ["La", 0.1358, 0.6551, 0.6391], ["O", 0.7831, 0.9152, 0.0516], ["O", 0.234, 0.0391, 0.4769], ["O", 0.4459, 0.1439, 0.6615], ["La", 0.3814, 0.9238, 0.3435], ["La", 0.5916, 0.2864, 0.7981], ["Zr", 0.1047, 0.3502, 0.5316], ["Zr", 0.3777, 0.4834, 0.6004], ["Zr", 0.6584, 0.7748, 0.4256], ["Zr", 0.6862, 0.227, 0.0765], ["Zr", 0.2732, 0.347, 0.8199], ["O", 0.8238, 0.8511, 0.4381], ["O", 0.5074, 0.8747, 0.5016], ["O", 0.9299, 0.0145, 0.692], ["Zr", 0.5715, 0.0325, 0.5763], ["O", 0.4545, 0.5796, 0.0458], ["La", 0.0911, 0.629, 0.9594], ["O", 0.9964, 0.6249, 0.4812], ["O", 0.708, 0.4577, 0.8181], ["N", 0.1755, 0.0256, 0.7476], ["O", 0.2255, 0.4923, 0.4691], ["O", 0.0158, 0.2562, 0.209], ["Zr", 0.8059, 0.0036, 0.3474], ["N", 0.6678, 0.7752, 0.6295], ["Zr", 0.3673, 0.1212, 0.0796], ["Zr", 0.9515, 0.9296, 0.0801], ["O", 0.5563, 0.3285, 0.0053], ["Zr", 0.3797, 0.5897, 0.8775], ["O", 0.4718, 0.8265, 0.1125], ["N", 0.2114, 0.2651, 0.4064], ["O", 0.1354, 0.2611, 0.8845], ["N", 0.5366, 0.1054, 0.1341], ["O", 0.2646, 0.3176, 0.6423], ["Zr", 0.0853, 0.008, 0.5769], ["O", 0.7999, 0.3585, 0.1143], ["O", 0.3765, 0.2128, 0.8861], ["N", 0.5288, 0.6646, 0.333], ["Zr", 0.4162, 0.6696, 0.202], ["Zr", 0.3425, 0.0598, 0.7903], ["O", 0.2975, 0.5328, 0.229], ["O", 0.0609, 0.2024, 0.6195], ["N", 0.0062, 0.0209, 0.9407], ["La", 0.7597, 0.9838, 0.8472], ["N", 0.2846, 0.7331, 0.9112], ["N", 0.5418, 0.5522, 0.5815], ["La", 0.8417, 0.1853, 0.5869], ["O", 0.4406, 0.4237, 0.7708], ["O", 0.4359, 0.9134, 0.7411], ["Zr", 0.4272, 0.4061, 0.0902], ["N", 0.3251, 0.9835, 0.9493], ["O", 0.0639, 0.5455, 0.1539], ["N", 0.0554, 0.7656, 0.7995], ["O", 0.9591, 0.3672, 0.425], ["N", 0.5155, 0.6843, 0.8074], ["N", 0.6964, 0.09, 0.47], ["Zr", 0.4753, 0.7649, 0.6476], ["N", 0.4344, 0.3525, 0.4704], ["O", 0.2479, 0.5214, 0.7573], ["O", 0.2846, 0.0341, 0.2053], ["N", 0.7395, 0.6089, 0.4438], ["Zr", 0.1428, 0.8885, 0.8857], ["N", 0.3111, 0.2822, 0.155], ["Zr", 0.334, 0.1955, 0.5203], ["Zr", 0.6154, 0.9394, 0.1223], ["Zr", 0.3196, 0.3883, 0.3327], ["N", 0.7662, 0.1607, 0.2365], ["La", 0.5828, 0.2145, 0.3378], ["Zr", 0.436, 0.8432, 0.9265], ["O", 0.284, 0.7613, 0.2782], ["La", 0.1269, 0.6352, 0.3134], ["O", 0.2825, 0.4466, 0.9699], ["La", 0.8847, 0.7891, 0.6131], ["O", 0.0719, 0.8111, 0.0495], ["La", 0.1181, 0.1115, 0.299], ["O", 0.963, 0.0696, 0.4511], ["O", 0.0195, 0.4538, 0.6498], ["Zr", 0.5943, 0.5107, 0.4066], ["N", 0.6543, 0.9076, 0.2902], ["O", 0.5907, 0.9263, 0.9348], ["O", 0.7897, 0.379, 0.6149], ["O", 0.718, 0.3728, 0.3726], ["O", 0.0806, 0.8421, 0.5494], ["O", 0.4984, 0.4138, 0.2523], ["Zr", 0.8824, 0.4291, 0.7766], ["O", 0.9617, 0.9834, 0.2396], ["O", 0.4585, 0.0956, 0.4399], ["O", 0.7182, 0.1595, 0.9292], ["Zr", 0.032, 0.1394, 0.8077], ["Zr", 0.8554, 0.3101, 0.2667], ["La", 0.0968, 0.3641, 0.0704], ["O", 0.8941, 0.2516, 0.7891], ["O", 0.9857, 0.4667, 0.9112], ["O", 0.6732, 0.0985, 0.7065], ["O", 0.3367, 0.6693, 0.5962], ["Zr", 0.8658, 0.5045, 0.51]]}, "structure_after_r2scan": {"lattice_angstrom": [[11.376, -0.05, 0.068], [-0.05, 11.569, -0.18], [0.068, -0.18, 11.639]], "sites_fractional": [["Zr", 0.6557, 0.5956, 0.708], ["O", 0.8389, 0.5939, 0.6787], ["La", 0.1316, 0.6513, 0.644], ["O", 0.7808, 0.9111, 0.0473], ["O", 0.2336, 0.0377, 0.4751], ["O", 0.4457, 0.1421, 0.6607], ["La", 0.3825, 0.9274, 0.3402], ["La", 0.5938, 0.2844, 0.8028], ["Zr", 0.1054, 0.3471, 0.5342], ["Zr", 0.3768, 0.4855, 0.6046], ["Zr", 0.6529, 0.7747, 0.4203], ["Zr", 0.6824, 0.2328, 0.0789], ["Zr", 0.2763, 0.3497, 0.8204], ["O", 0.821, 0.8471, 0.4266], ["O", 0.5037, 0.872, 0.501], ["O", 0.9286, 0.0157, 0.6897], ["Zr", 0.572, 0.0309, 0.5763], ["O", 0.4592, 0.5799, 0.047], ["La", 0.0913, 0.6351, 0.9667], ["O", 0.9942, 0.6118, 0.478], ["O", 0.7065, 0.4635, 0.8189], ["N", 0.1731, 0.0243, 0.7454], ["O", 0.2275, 0.4889, 0.469], ["O", 0.0211, 0.2565, 0.2078], ["Zr", 0.8054, 0.0014, 0.347], ["N", 0.6657, 0.7785, 0.628], ["Zr", 0.3654, 0.1238, 0.0838], ["Zr", 0.9475, 0.9401, 0.0756], ["O", 0.5549, 0.331, 0.0071], ["Zr", 0.384, 0.5917, 0.8814], ["O", 0.4698, 0.8318, 0.1135], ["N", 0.2156, 0.2624, 0.4083], ["O", 0.136, 0.2623, 0.8819], ["N", 0.5365, 0.1105, 0.1376], ["O", 0.266, 0.3204, 0.6429], ["Zr", 0.0855, 0.0011, 0.5749], ["O", 0.8049, 0.357, 0.1189], ["O", 0.3814, 0.2182, 0.8784], ["N", 0.5333, 0.6602, 0.3285], ["Zr", 0.4199, 0.6723, 0.1996], ["Zr", 0.3414, 0.062, 0.7902], ["O", 0.3115, 0.528, 0.2296], ["O", 0.0647, 0.1996, 0.6174], ["N", 0.9981, 0.0256, 0.9334], ["La", 0.7607, 0.9839, 0.8437], ["N", 0.2852, 0.7331, 0.9166], ["N", 0.5412, 0.5526, 0.5789], ["La", 0.8439, 0.1845, 0.5881], ["O", 0.4463, 0.4268, 0.7687], ["O", 0.4319, 0.9134, 0.7426], ["Zr", 0.4239, 0.4094, 0.0962], ["N", 0.3206, 0.9898, 0.9484], ["O", 0.0692, 0.547, 0.1562], ["N", 0.0557, 0.7618, 0.8018], ["O", 0.9591, 0.3524, 0.431], ["N", 0.5174, 0.6867, 0.8057], ["N", 0.6987, 0.0892, 0.4718], ["Zr", 0.4758, 0.7663, 0.6496], ["N", 0.4383, 0.3502, 0.4693], ["O", 0.2515, 0.5226, 0.7595], ["O", 0.285, 0.0356, 0.2061], ["N", 0.7398, 0.6106, 0.4465], ["Zr", 0.1381, 0.891, 0.8827], ["N", 0.3049, 0.2838, 0.1525], ["Zr", 0.3363, 0.1961, 0.5224], ["Zr", 0.6157, 0.9432, 0.122], ["Zr", 0.3218, 0.3852, 0.3373], ["N", 0.7665, 0.1599, 0.2369], ["La", 0.5851, 0.2134, 0.3424], ["Zr", 0.431, 0.8498, 0.9293], ["O", 0.2847, 0.759, 0.2793], ["La", 0.1309, 0.6296, 0.3206], ["O", 0.2815, 0.4498, 0.9704], ["La", 0.879, 0.7781, 0.5966], ["O", 0.0686, 0.8237, 0.0434], ["La", 0.1173, 0.1124, 0.3014], ["O", 0.9642, 0.0598, 0.4524], ["O", 0.0177, 0.4531, 0.6491], ["Zr", 0.5954, 0.5101, 0.4048], ["N", 0.6485, 0.9088, 0.2889], ["O", 0.5886, 0.9297, 0.9367], ["O", 0.7826, 0.377, 0.6179], ["O", 0.7282, 0.3796, 0.3792], ["O", 0.0829, 0.8347, 0.5466], ["O", 0.5066, 0.4019, 0.2524], ["Zr", 0.8821, 0.4335, 0.7768], ["O", 0.9575, 0.9904, 0.2362], ["O", 0.4614, 0.0942, 0.4421], ["O", 0.7187, 0.1595, 0.9346], ["Zr", 0.0302, 0.1411, 0.8041], ["Zr", 0.8598, 0.306, 0.2675], ["La", 0.0921, 0.3639, 0.0663], ["O", 0.8939, 0.2573, 0.7875], ["O", 0.9851, 0.474, 0.9101], ["O", 0.6722, 0.0989, 0.7076], ["O", 0.3349, 0.6667, 0.6005], ["Zr", 0.858, 0.4934, 0.5074]]}, "run_times": ["r²SCAN and HSE06 on the channel's crystal in our DFT code (8 atoms): 8 s on 16 vCPUs (Intel Xeon).", "melt, quench and vibrations of the glass with PET-MAD, 6 runs (97 atoms): 1,765 to 2,330 s each on 4 vCPUs (AMD EPYC).", "r²SCAN relaxation of the glass in our DFT code, 6 runs (97 atoms): 179 to 598 s each on 16 vCPUs (AMD EPYC).", "levels of the glass in our DFT code, once with HSE06 and twice with dielectric-dependent PBE0, 6 runs (97 atoms): 242 to 508 s each on 16 vCPUs (AMD EPYC, Intel Xeon).", "melt and quench of the insulator on the channel with PET-MAD, 10 runs (275 atoms): 954 to 1,276 s each on 16 vCPUs (AMD EPYC).", "r²SCAN relaxation of the stack in our DFT code, 10 runs (371 atoms): 289 to 751 s each on 16 vCPUs (Intel Xeon)."]}